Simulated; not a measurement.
{"formula": "ScNi2Al2", "space_group": "P4/nmm", "property": "relaxed structure and formation energy", "method": {"name": "r²SCAN", "program": "dft", "known_error": "On alloys and other crystals with few anions or none in our tests, it missed measured formation enthalpies by 0.05 eV per atom and volumes by 1.5% on average. Its competing phases and elements may have used any of our builds. Put on one zero, their energies agreed within 0.13 meV per atom in nine of ten, but about one magnetic run in fifty ended in another state."}, "notes": ["The hull is built from a list of measured and predicted phases of these elements, in the same method. Most of those were relaxed by a learned potential and then loosely by DFT, which in a few left the potential's cell as it was.", "In our tests the cohesive energies of 22 transition metals missed by 0.4 eV per atom on average, and a compound carries its elements' errors in proportion.", "The states at the Fermi level are averaged over about 0.1 eV.", "A label such as Ni1 counts that element's sites, in the structure's order.", "The formation energy is relative to hcp Sc (ferromagnetic in r²SCAN, unlike the real metal; the moments lower that metal by about 40 meV per Sc atom), ferromagnetic fcc Ni and fcc Al.", "Our list of phases has no other structure of this formula, so none was compared."], "caution": "Some of these results are doubtful; see the notes after them.", "structure": {"origin_choice": 2, "cell": {"a": 3.799, "c": 10.389}, "sites": [["Sc", "2c", 0.25, 0.25, 0.2605], ["Ni", "2a", 0.75, 0.25, 0], ["Ni", "2c", 0.25, 0.25, 0.643], ["Al", "2b", 0.75, 0.25, 0.5], ["Al", "2c", 0.25, 0.25, 0.867]], "relaxed_in": "r²SCAN", "before_relaxation": {"source": "a guess, made by putting other elements into a known structure and scaling its cell", "space_group": "P4/nmm", "origin_choice": 2, "cell": {"a": 3.981, "c": 9.712}, "sites": [["Sc", "2c", 0.25, 0.25, 0.2481], ["Ni", "2a", 0.75, 0.25, 0], ["Ni", "2c", 0.25, 0.25, 0.6349], ["Al", "2b", 0.75, 0.25, 0.5], ["Al", "2c", 0.25, 0.25, 0.8725]]}}, "values": {"formation_energy_eV_per_atom": -0.521, "energy_above_hull_meV_per_atom": 138, "cohesive_energy_eV_per_atom": 4.62, "band_gap_eV": 0.0, "states_at_fermi_level_per_eV_per_atom": 0.54, "unenhanced_sommerfeld_coefficient_mJ_per_K2_per_mol_of_atoms": 1.28, "density_g_per_cm3": 4.79, "volume_Å3_per_atom": 14.99, "magnetic_order": "none", "dimensions_of_bonding": 3, "is_polar": false, "nearest_neighbours_Å": {"Ni–Al": 2.33, "Sc–Ni": 2.87}, "neighbours": {"Sc": "8 Ni (4 at 2.87 and 4 at 3.31 Å) and 8 Al (4 at 2.99 and 4 at 3.13 Å)", "Ni1": "4 Al at 2.35 Å, 4 Ni at 2.69 Å and 4 Sc at 3.31 Å", "Ni2": "5 Al (1 at 2.33 and 4 at 2.41 Å) and 4 Sc at 2.87 Å", "Al1": "4 Ni at 2.41 Å, 4 Al at 2.69 Å and 4 Sc at 3.13 Å [distorted cuboctahedron]", "Al2": "5 Ni (1 at 2.33 and 4 at 2.35 Å) and 4 Sc at 2.99 Å"}, "shortest_distances_of_other_pairs_Å": {"Sc–Sc": 3.8}, "lowest_mixture_of_other_formulas": [{"formula": "ScNiAl", "space_group": "Pnma", "share_of_atoms": 0.6, "formation_energy_eV_per_atom": -0.648, "structure_is_from": "our own calculations"}, {"formula": "NiAl", "space_group": "Pm-3m", "share_of_atoms": 0.4, "formation_energy_eV_per_atom": -0.676, "structure_is_from": "the Materials Project"}], "energy_above_that_mixture_meV_per_atom": 138}, "notes_on_the_results": {"notes": ["DFT reaches this structure both by itself and after a learned potential has taken the relaxation's first steps. No distortion of lower symmetry was looked for, except any that an order of spins or orbitals brings, so the crystal may be unstable against one.", "In a separate calculation of its elastic constants at 0 K, a strain lowered the structure's energy, so it came out mechanically unstable. These values are for it undistorted.", "No lower state came from starting with parallel or opposed spins."]}, "run_times": {"relaxation_and_ground_state": ["The learned potential PET-OMat, first guess at the structure, which DFT may not use (10 atoms): 10 s on 4 vCPUs (AMD EPYC).", "r²SCAN single point, 8 runs (10 atoms): from 6 s (256 k-points, light settings) to 16 s (256 k-points, spin-polarised, light settings) on 4 vCPUs (AMD EPYC), summing to 85 s.", "r²SCAN single point, 4 runs (20 atoms, 128 k-points, spin-polarised, light settings): 9 to 21 s each on 16 vCPUs (AMD EPYC), summing to 53 s.", "r²SCAN relaxation, 4 runs (10 atoms): from 5 s (100 k-points, 2 steps) to 27 s (100 k-points, spin-polarised, 9 steps) on 4 vCPUs (AMD EPYC), summing to 72 s.", "r²SCAN single point with band energies (10 atoms, 288 k-points, bands at 156 k-points): 9 s on 16 vCPUs (AMD EPYC).", "Together these used 28 vCPU-minutes."]}}